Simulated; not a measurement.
{"formula": "La3Ga5HfO14", "space_group": "P321", "property": "elastic stiffness", "method": {"name": "r²SCAN, from the stresses under strains of about 1% with the atoms relaxed, at 0 K", "program": "dft", "known_error": "In our tests of r²SCAN on semiconductors and insulators without moments, the bulk modulus was typically 6% from the measured one (167 crystals), and the shear modulus 4%, mostly too high (57)."}, "notes": ["The constants are the independent ones, in Voigt's notation, with x along a and y in the plane of a and b.", "The first three moduli are a polycrystal's, as Hill's means of Reuss's and Voigt's bounds, and they give the sound speeds and the Debye temperature. The hydrostatic bulk modulus is a single crystal's, in the limit of zero pressure. The minimum conductivity is Cahill's estimate of what vibrations alone would carry in the same solid fully disordered, at high temperature, and isn't the crystal's.", "An elastically stable crystal can still have unstable vibrations.", "The values leave out spin–orbit coupling.", "The remaining notes are on the crystal's structure and ground state.", "The gap in r²SCAN is typically 20 to 30% too narrow, by our tests."], "values": {"bulk_modulus_GPa": 136, "shear_modulus_GPa": 48.7, "young_modulus_GPa": 131, "poisson_ratio": 0.34, "elastically_stable": true, "elastic_constants_GPa": {"C11": 185, "C12": 102, "C13": 101, "C33": 256, "C44": 50.8, "C14": -7.5}, "density_g_per_cm3": 6.3, "hydrostatic_bulk_modulus_GPa": 134, "bulk_modulus_bounds_GPa": [134, 137], "shear_modulus_bounds_GPa": [47.4, 50.1], "universal_anisotropy_index": 0.31, "bulk_over_shear_modulus": 2.79, "young_moduli_along_x_y_z_GPa": [116, 116, 186], "linear_compressibilities_along_x_y_z_per_TPa": [2.92, 2.92, 1.61], "longitudinal_sound_speed_km_per_s": 5.64, "transverse_sound_speed_km_per_s": 2.78, "mean_sound_speed_km_per_s": 3.12, "debye_temperature_K": 391, "minimum_lattice_thermal_conductivity_W_per_m_K": 1.1}, "structure": {"cell": {"a": 8.297, "c": 5.16}, "sites": [["La", "3e", 0.4264, 0, 0], ["Ga", "2d", "1/3", "2/3", 0.469], ["Ga", "3f", 0.7536, 0, 0.5], ["Hf", "1a", 0, 0, 0], ["O", "2d", "1/3", "2/3", 0.8185], ["O", "6g", 0.0829, 0.2281, 0.7568], ["O", "6g", 0.1469, 0.6879, 0.3034]], "relaxed_in": "r²SCAN", "starting_structure": "a calculated one from the Materials Project"}, "ground_state": {"method": "r²SCAN", "program": "dft", "energy_above_hull_meV_per_atom": 2, "magnetic_order": "none"}, "run_times": {"this_property": ["r²SCAN relaxation in a fixed cell for the elastic constants, 5 runs (23 atoms, 72 k-points): from 56 s (3 steps) to 3.3 min (6 steps) on 4 vCPUs (Intel Xeon), summing to 10 min."]}}